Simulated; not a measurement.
{"formula": "Ta2Pd9Au", "space_group": "P4/mmm", "property": "Mössbauer parameters", "of": {"nucleus": "197Au"}, "method": {"name": "r²SCAN", "program": "dft", "known_error": "Those of linear gold(I) were 11 to 38% too small, and those of square-planar gold(III) up to 1.9 mm/s off, most of all where the measured one is near zero."}, "notes": ["Spin–orbit coupling is left out, which can move the gradients at and beside Ta and Au. In our tests it moved some heavy elements' by next to nothing, and Bi's in Bi₂Se₃ by over half."], "structure": {"cell": {"a": 3.942, "c": 11.857}, "sites": [["Ta", "2g", 0, 0, 0.3262], ["Pd", "1c", 0.5, 0.5, 0], ["Pd", "2e", 0, 0.5, 0.5], ["Pd", "2h", 0.5, 0.5, 0.3388], ["Pd", "4i", 0, 0.5, 0.1763], ["Au", "1a", 0, 0, 0]], "relaxed_in": "r²SCAN", "starting_structure": "a calculated one from the Alexandria database"}, "values": {"sites": {"Au": {"isomer_shift_mm_per_s": null, "quadrupole_splitting_mm_per_s": 0.44, "Vzz_1e21_V_per_m2": 4.19, "asymmetry": 0, "Vzz_axis": "along c"}}}, "ground_state": {"method": "r²SCAN", "program": "dft", "energy_above_hull_meV_per_atom": 1, "magnetic_order": "none"}, "notes_on_the_results": {"notes": ["The parameters are for atoms at rest. Velocities are for the γ ray of 77.3 keV. The splitting has the sign of eQVzz, for the ground level's tabulated quadrupole moment Q of +547 mb (Stone, IAEA, INDC(NDS)-0833, 2021).", "At Au the isomer shift comes out as +1.66 mm/s.", "At Au, a coarser mesh of k-points changes the quadrupole splitting by 0.03 mm/s.", "By Löwdin's projections in the DFT code, Au's d orbitals hold 9.75 electrons, and dxy + dx²−y² − (dxz + dyz)/2 − dz² is −0.01, with z along the axis of Vzz. These counts move charge from anions to cations, so they compare only between sites with like neighbours, and to about 0.03 electron. A positive imbalance makes Vzz more positive, but uneven p orbitals, which aren't counted, often outweigh it.", "The isomer shift is against a source in Pt, from the density at the nucleus by a straight line that is fitted to the measured shifts of 12 sites. It misses those by nearly a fifth of their range, so the shift isn't given as a value."]}, "run_times": {"this_property": ["r²SCAN single point with electric field gradients (12 atoms, 1,014 k-points): 2.3 min on 4 vCPUs (Intel Xeon).", "r²SCAN single point with electric field gradients on a coarser k-mesh as a check (12 atoms, 486 k-points): 76 s on 4 vCPUs (Intel Xeon).", "r²SCAN single point (12 atoms, 486 k-points): 36 s on 4 vCPUs (AMD EPYC).", "Together these used 17 vCPU-minutes."]}}